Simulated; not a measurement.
{"formula": "Nb4InC2S", "space_group": "P-6m2", "property": "plasma frequency and Fermi velocity", "method": {"name": "r²SCAN", "program": "The DFT code and BoltzTraP2 26.3.1", "known_error": "In our tests on 28 metals, its plasma frequencies missed the measured ones by 13% in the median and were mostly too high, most of all in the magnets Fe and FeSn, at 1.7 and 2.6 times the measured."}, "notes": ["BoltzTraP2 interpolated the bands from 132 irreducible k-points. The sums over the Fermi surface are at 300 K, without spin–orbit coupling. The plasma frequency is Drude's, unscreened. All electrons are taken to have one mean free path λ, which isn't calculated. Correlations that make electrons heavier are left out."], "structure": {"cell": {"a": 3.248, "c": 12.966}, "sites": [["Nb", "2g", 0, 0, 0.3624], ["Nb", "2h", "1/3", "2/3", 0.1855], ["In", "1a", 0, 0, 0], ["C", "2i", "2/3", "1/3", 0.2709], ["S", "1d", "1/3", "2/3", 0.5]], "relaxed_in": "r²SCAN", "starting_structure": "a calculated one from the Open Quantum Materials Database"}, "values": {"plasma_frequency_eV": 4.39, "rms_fermi_velocity_1e5_m_per_s": 5.58, "resistivity_times_mean_free_path_1e-16_ohm_m2": 15.1, "lowest_plasma_frequency_eV": 2.1, "highest_plasma_frequency_eV": 5.17, "resistivity_times_mean_free_path_along_best_axis_1e-16_ohm_m2": 11.2, "resistivity_times_mean_free_path_along_worst_axis_1e-16_ohm_m2": 51.6}, "ground_state": {"method": "r²SCAN", "program": "dft", "energy_above_hull_meV_per_atom": 3, "magnetic_order": "none"}, "notes_on_the_results": {"notes": ["The plasma frequency is 5.17 eV in the ab plane and 2.10 along c, with a root mean square of 4.39. On their own k-mesh, these sums have 0.35 states per eV and atom at the Fermi level.", "The resistivity times λ is 11.2 × 10⁻¹⁶ Ω m² in the ab plane and 51.6 along c, with a harmonic mean of 15.1."]}, "run_times": {"this_property": ["r²SCAN single point with band energies, 2 runs (8 atoms, 432 k-points): 13 s (bands at 72 k-points) and 17 s (bands at 132 k-points) on 4 vCPUs (AMD EPYC).", "r²SCAN single point with band energies (8 atoms, 432 k-points, bands at 320 k-points): 14 s on 16 vCPUs (AMD EPYC).", "BoltzTraP2, band interpolation and Boltzmann transport, 2 runs (8 atoms, 5 bands): 6 s (72 irreducible k-points) and 6 s (132 irreducible k-points) on 4 vCPUs (AMD EPYC).", "Together these used 6.5 vCPU-minutes."]}}